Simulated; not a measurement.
{"formula": "Eu2FeH6", "space_group": "Fm-3m", "property": "effective masses", "method": {"name": "r²SCAN without spin–orbit coupling or phonons, as the bare bands' conductivity masses, averaged over each edge's carriers at 300 K", "program": "The DFT code and BoltzTraP2 26.3.1", "known_error": "We have no test on magnets or on bands as narrow as its holes', whose masses depend strongly on the functional, and whose real carriers often hop as small polarons."}, "notes": ["The distance to the next band is the least at one k-point, among the states within 0.1 eV of the edge.", "A density-of-states mass is that of one band with both spins which would hold as many carriers.", "Spin–orbit coupling on its heavy atoms can change the masses markedly.", "The moments are held in their order, which a real crystal may have lost at 300 K. Another order, even of nearly the same energy, can halve or double a heavy mass.", "Values are capped at 50 mₑ. A heavier mass is only rough, and the interpolation's noise can make it far too light.", "r²SCAN puts europium's filled 4f states too high, so the holes here may be theirs where a real crystal's aren't.", "The remaining notes are on the crystal's structure and ground state.", "r²SCAN can make the volume of a compound of divalent Eu 5% too small.", "r²SCAN puts europium's filled 4f states too high, so the real gap may be much wider than r²SCAN's.", "r²SCAN can choose the wrong magnetic order, or give one to a crystal that really has none."], "caution": "Some of these results are doubtful; see the notes after them.", "structure": {"cell": {"a": 7.264}, "sites": [["Eu", "8c", 0.25, 0.25, 0.25], ["Fe", "4a", 0, 0, 0], ["H", "24e", 0.2225, 0, 0]], "relaxed_in": "r²SCAN", "starting_structure": "a calculated one from the Materials Project"}, "values": {"electron_mass_mₑ": 1.8, "electron_density_of_states_mass_mₑ": 2.6, "effective_density_of_conduction_states_at_300_K_per_cm3": 1.1e+20, "conduction_bottom_at": "X", "distance_to_the_next_conduction_band_of_its_spin_eV": 0.46, "distance_to_the_conduction_bottom_of_the_other_spin_eV": 0.24, "hole_mass_mₑ": "over 50", "hole_density_of_states_mass_mₑ": 45, "effective_density_of_valence_states_at_300_K_per_cm3": 7.5e+21, "valence_top_at": "W", "distance_to_the_next_valence_band_of_its_spin_eV": 0.0, "distance_to_the_valence_top_of_the_other_spin_eV": 1.63}, "ground_state": {"method": "r²SCAN", "program": "dft", "energy_above_hull_meV_per_atom": 0, "magnetic_order": "ferromagnetic"}, "notes_on_the_results": {"notes": ["Holes, whose edge lies at W: 61 mₑ in all directions. Their density-of-states mass, that of one band with both spins which would hold as many carriers as all their valleys do, is 44.8 mₑ. At the edge's own wavevector, the next band of its spin lies 0.04 eV lower. Among the states within 0.1 eV of the edge, that vertical distance falls to zero. The other spin's edge lies about 1.63 eV lower.", "The gap of these bands, 0.11 eV, is well under HSE06's, 2.17, so their edges may be other states than the real ones, or have other shapes."]}, "run_times": {"this_property": ["r²SCAN single point with band energies, 2 runs (9 atoms, 8×8×8 k-mesh, spin-polarised): 9 s (bands at 29 k-points) and 15 s (bands at 87 k-points) on 4 vCPUs (AMD EPYC).", "r²SCAN single point with band energies, 3 runs (9 atoms, 8×8×8 k-mesh, spin-polarised): from 8 s (bands at 119 k-points) to 12 s (bands at 320 k-points) on 16 vCPUs (AMD EPYC), summing to 31 s.", "BoltzTraP2, band interpolation and Boltzmann transport (9 atoms, 16 bands, 207 irreducible k-points): 16 s on 4 vCPUs (Intel Xeon).", "Together these used 11 vCPU-minutes."]}}